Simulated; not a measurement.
{"material": "amorphous SiO₂/largely crystalline HfO₂ with an oxide layer of 75% Tc and 25% Be", "family": "dipole layers between amorphous silica and largely crystalline hafnia", "design": {"dopant": "Be", "codopant": "Tc", "share": 75}, "added_cations_1e14_per_cm2": {"Be": 1.81, "Tc": 5.44}, "method": "Learned potentials made this structure. NEP89 quenched the two films, and PET-MAD relaxed them, and then, with every mass set to 25 u, melted the middle of the stack at 5000 K, held it at 3200 K for 4.5 ps, cooled it to 1400 K in 9 ps and then to 100 K, and relaxed it. r²SCAN at 500 eV (PAW, Γ point, dipole correction) then relaxed it for up to 12 steps, towards 0.12 eV/Å. Atoms tagged 0 stayed where the potentials put them, and those tagged 2 moved as one body. The undoped stacks' and crystalline oxides' values were calculated beforehand in the DFT code, with the same PAW files. A threshold shift is the vacuum step of a blank, which is the same stack with a layer of HfO₂, less this stack's. In trials with Tc alone, no chain of bonds joined the silica to the hafnia in 8 of 11 cells. The shift of such a cell is that of two separate faces with the oxide between them, and not of a bonded gate stack.", "check_against_measurements": "This method missed its check: for six elements, differences between mean shifts were 0.32 V off, where 0.25 was allowed and predicting no change gives 0.44. That supports a large change's direction, and not its size. The other quantities are unchecked. No measured shift was compared for Be. No measured shift was compared for Tc.", "limits": "There is no silicon channel, gate metal or fixed charge, and the layer was put at the interface by hand. The potentials have no explicit long-range electrostatics. PET-MAD's energies favour large dipoles more than r²SCAN's do, so it probably exaggerates differences between layers. The slab's free faces can set its gap. The melt's height is fixed by an assumed volume for each oxide, which the added thickness mostly repeats.", "note": "This is one small glass. Its step scatters from glass to glass by 0.6 to 1.2 V, depending on the layer, so only the mean of many is a prediction. A state's shares are as the DFT code divides it among the atoms, and another division would give other shares.", "zero_of_the_shifts": "The blank only adds HfO₂ to HfO₂, which should shift nothing, yet its vacuum step lies 0.26 ± 0.05 V from that of the stack with no layer, for an unknown cause. So the zero of these shifts is unsure by about that much, and those from the blank were mostly more negative than the measured ones.", "r2SCAN": {"vacuum_step_hafnia_less_silica_eV": -1.966, "slab_gap_eV": 1.863, "highest_filled_state_shares": {"O": 0.95, "Si": 0.0, "Hf": 0.04, "Tc": 0.0, "Be": 0.0}, "lowest_empty_state_shares": {"O": 0.5, "Si": 0.01, "Hf": 0.01, "Tc": 0.48, "Be": 0.0}, "threshold_shift_V": 0.189, "largest_force_left_eV_per_angstrom": 0.448, "dopants": {"Be": {"effective_coordination_number": 3.36, "oxygen_bond_angstrom": 1.59, "share_of_its_oxygens_on_Si": 0.6, "share_of_its_oxygens_on_Hf": 0.4}, "Tc": {"effective_coordination_number": 3.83, "oxygen_bond_angstrom": 1.713, "share_of_its_oxygens_on_Si": 0.04, "share_of_its_oxygens_on_Hf": 0.38}}, "Si_O_Si_bridges": 46, "oxygens_on_one_Si": 4, "O_O_bonds": 0}, "structure_from_the_learned_potentials": {"cell_angstrom": [10.5, 10.5, 32.0], "elements": "O O Si O Si Si Si O O O O Si O O O O O O O Si O Si O Si O Si Si O O Si O Si O O O O O Si O O Si O Si Si O O Si O O O O Si Si O O O Si O Si O O O O O O O O Si O Si Si O O O O O Hf O O Hf Hf Hf O O Hf O O O O O Hf O O Hf Hf Hf Hf O O O O O Hf O Hf O O O Hf O O O O O O O Hf Hf Hf Hf Hf O Hf Hf O O O O O O Hf O O Hf O O O Hf O O Hf O O O Tc O Tc O O O O Be O O Tc O O Tc O O O O O O O O O O O O O O Be Tc Tc", "tags": "1010111001001001011010101001001001000011101110100000010011100111011000101121211111112112222112121211112112212112222211111121211111112111122111111111111111111111111111111111111", "positions_angstrom": [[3.731, 1.374, 10.233], [4.858, 1.587, 7.858], [4.913, 6.78, 9.733], [4.294, 5.002, 6.937], [0.762, 3.401, 11.752], [3.309, 1.86, 11.726], [3.006, 7.48, 13.227], [9.667, 4.363, 6.341], [8.791, 8.791, 8.484], [1.7, 2.074, 11.681], [9.619, 6.216, 8.004], [8.195, 3.984, 6.962], [4.135, 5.656, 10.615], [8.882, 0.385, 5.39], [7.023, 5.058, 6.606], [10.202, 3.538, 10.53], [2.601, 3.229, 6.125], [3.738, 0.611, 12.698], [7.748, 2.55, 10.751], [2.325, 1.642, 6.226], [0.144, 5.284, 14.894], [7.65, 1.052, 6.236], [1.473, 7.251, 13.596], [9.894, 7.629, 8.741], [5.712, 9.28, 12.735], [5.708, 5.776, 7.193], [1.197, 8.036, 6.465], [9.665, 6.346, 12.75], [0.794, 8.129, 8.062], [0.125, 5.529, 6.911], [5.677, 7.993, 10.468], [8.999, 10.402, 8.49], [2.305, 1.253, 7.829], [3.664, 5.993, 13.059], [0.942, 1.291, 5.483], [7.701, 0.554, 7.788], [5.988, 5.991, 8.781], [3.509, 1.893, 8.736], [7.097, 10.326, 10.914], [7.831, 7.85, 11.776], [3.411, 4.893, 11.86], [0.524, 9.231, 5.612], [6.614, 8.87, 11.452], [4.123, 9.532, 12.87], [10.421, 3.232, 13.147], [8.339, 3.732, 8.559], [0.077, 6.621, 14.027], [3.242, 3.494, 8.745], [4.696, 9.592, 7.302], [5.389, 7.23, 6.532], [7.774, 2.646, 6.183], [4.857, 0.524, 6.6], [4.173, 8.086, 7.209], [8.253, 5.272, 10.802], [3.883, 7.493, 8.703], [3.593, 0.827, 5.617], [8.619, 3.796, 10.157], [3.254, 8.471, 11.911], [8.876, 6.673, 11.386], [1.544, 5.079, 7.571], [6.196, 0.616, 5.702], [8.765, 1.12, 12.632], [3.957, 3.347, 12.076], [9.936, 7.301, 10.321], [0.556, 6.672, 5.844], [9.285, 0.538, 9.956], [1.782, 4.69, 11.73], [10.387, 0.167, 5.97], [2.803, 8.039, 6.349], [2.924, 4.26, 7.34], [8.225, 1.008, 11.129], [10.269, 0.291, 7.58], [4.891, 2.687, 23.365], [8.293, 1.075, 23.71], [5.963, 4.45, 24.787], [7.091, 2.518, 17.945], [1.688, 6.196, 25.763], [4.894, 6.178, 23.376], [3.198, 0.666, 21.97], [1.51, 6.353, 21.903], [8.78, 5.892, 18.768], [0.252, 1.164, 19.635], [9.7, 1.625, 18.062], [8.386, 7.975, 23.799], [9.373, 0.948, 25.541], [7.204, 3.052, 21.988], [2.78, 7.988, 22.115], [5.962, 0.95, 24.794], [8.159, 2.697, 25.888], [3.018, 7.948, 25.725], [6.851, 6.202, 24.168], [5.866, 3.623, 15.242], [0.184, 8.061, 22.116], [1.688, 9.694, 25.767], [3.928, 7.935, 23.863], [6.852, 2.699, 24.169], [1.179, 2.797, 22.246], [8.157, 6.192, 25.884], [4.86, 9.73, 20.097], [2.586, 4.051, 17.992], [1.994, 1.139, 18.18], [9.605, 6.291, 20.559], [9.375, 4.448, 25.528], [3.289, 1.462, 15.637], [3.422, 0.765, 19.981], [3.014, 0.946, 25.714], [10.437, 2.69, 24.825], [2.883, 4.357, 22.027], [6.852, 9.7, 24.172], [8.395, 4.349, 23.78], [2.392, 6.159, 23.875], [8.157, 9.694, 25.894], [10.436, 6.195, 24.828], [10.436, 9.694, 24.836], [5.961, 7.95, 24.795], [0.648, 4.443, 26.601], [3.942, 4.442, 23.878], [3.985, 0.917, 23.885], [9.11, 3.15, 17.012], [8.803, 4.535, 21.731], [6.312, 3.161, 20.076], [7.479, 9.611, 22.162], [9.374, 7.948, 25.537], [8.677, 7.944, 21.735], [3.016, 4.45, 25.713], [4.93, 9.668, 23.372], [8.666, 7.526, 17.421], [2.456, 9.718, 23.951], [7.496, 7.857, 19.923], [5.096, 7.209, 20.987], [3.255, 4.296, 19.983], [5.185, 7.587, 18.353], [0.648, 0.948, 26.61], [8.273, 0.961, 21.554], [7.862, 4.501, 19.852], [7.179, 5.894, 14.375], [9.692, 2.527, 21.031], [1.687, 2.695, 25.761], [0.647, 7.942, 26.608], [0.603, 3.281, 16.12], [1.484, 9.707, 22.11], [0.256, 4.626, 22.335], [9.97, 7.834, 14.99], [2.41, 2.662, 23.894], [6.33, 0.882, 17.634], [10.052, 4.636, 18.057], [6.46, 5.129, 15.698], [6.975, 9.912, 18.174], [3.675, 8.641, 14.211], [2.858, 4.676, 15.388], [4.679, 0.958, 18.132], [10.325, 3.767, 14.643], [1.791, 2.476, 20.341], [8.948, 2.88, 15.01], [2.322, 0.418, 16.532], [5.18, 6.067, 16.244], [5.105, 4.767, 19.68], [9.667, 8.681, 16.556], [7.639, 6.217, 22.234], [6.305, 0.781, 15.971], [1.411, 6.313, 16.958], [8.752, 10.032, 16.229], [4.393, 2.476, 20.26], [1.676, 10.164, 20.156], [3.162, 9.492, 16.814], [7.722, 4.904, 17.046], [0.373, 9.044, 17.67], [0.559, 0.92, 22.536], [0.926, 0.075, 15.609], [6.922, 1.23, 20.164], [2.126, 5.955, 20.131], [9.519, 10.312, 20.516], [9.2, 2.218, 13.564], [5.71, 8.204, 19.803], [1.721, 4.693, 16.605]]}, "structure_after_r2SCAN": {"cell_angstrom": [10.5, 10.5, 32.0], "elements": "O O Si O Si Si Si O O O O Si O O O O O O O Si O Si O Si O Si Si O O Si O Si O O O O O Si O O Si O Si Si O O Si O O O O Si Si O O O Si O Si O O O O O O O O Si O Si Si O O O O O Hf O O Hf Hf Hf O O Hf O O O O O Hf O O Hf Hf Hf Hf O O O O O Hf O Hf O O O Hf O O O O O O O Hf Hf Hf Hf Hf O Hf Hf O O O O O O Hf O O Hf O O O Hf O O Hf O O O Tc O Tc O O O O Be O O Tc O O Tc O O O O O O O O O O O O O O Be Tc Tc", "tags": "1010111001001001011010101001001001000011101110100000010011100111011000101121211111112112222112121211112112212112222211111121211111112111122111111111111111111111111111111111111", "positions_angstrom": [[3.697, 1.368, 10.236], [4.858, 1.587, 7.858], [4.89, 6.752, 9.728], [4.294, 5.002, 6.937], [0.71, 3.382, 11.743], [3.261, 1.846, 11.723], [2.927, 7.467, 13.253], [9.667, 4.363, 6.341], [8.791, 8.791, 8.484], [1.652, 2.061, 11.686], [9.619, 6.216, 8.004], [8.195, 3.984, 6.962], [4.094, 5.644, 10.616], [8.882, 0.385, 5.39], [7.023, 5.058, 6.606], [10.171, 3.527, 10.511], [2.601, 3.229, 6.125], [3.674, 0.59, 12.693], [7.723, 2.541, 10.752], [2.325, 1.642, 6.226], [-0.027, 5.231, 14.874], [7.65, 1.052, 6.236], [1.41, 7.236, 13.723], [9.894, 7.629, 8.741], [5.647, 9.271, 12.7], [5.708, 5.776, 7.193], [1.197, 8.036, 6.465], [9.636, 6.347, 12.718], [0.794, 8.129, 8.062], [0.125, 5.529, 6.911], [5.636, 7.959, 10.478], [8.999, 10.402, 8.49], [2.305, 1.253, 7.829], [3.575, 5.977, 13.063], [0.942, 1.291, 5.483], [7.701, 0.554, 7.788], [5.988, 5.991, 8.781], [3.509, 1.893, 8.736], [7.037, 10.306, 10.861], [7.794, 7.849, 11.767], [3.348, 4.884, 11.849], [0.524, 9.231, 5.612], [6.567, 8.86, 11.431], [4.059, 9.511, 12.864], [10.323, 3.196, 13.11], [8.339, 3.732, 8.559], [-0.013, 6.595, 14.029], [3.242, 3.494, 8.745], [4.696, 9.592, 7.302], [5.389, 7.23, 6.532], [7.774, 2.646, 6.183], [4.857, 0.524, 6.6], [4.173, 8.086, 7.209], [8.221, 5.265, 10.794], [3.883, 7.493, 8.703], [3.593, 0.827, 5.617], [8.59, 3.79, 10.151], [3.151, 8.453, 11.931], [8.836, 6.675, 11.36], [1.544, 5.079, 7.571], [6.196, 0.616, 5.702], [8.7, 1.027, 12.592], [3.898, 3.34, 12.068], [9.915, 7.3, 10.32], [0.556, 6.672, 5.844], [9.267, 0.53, 9.956], [1.718, 4.679, 11.734], [10.387, 0.167, 5.97], [2.803, 8.039, 6.349], [2.924, 4.26, 7.34], [8.171, 0.978, 11.089], [10.269, 0.291, 7.58], [4.23, 2.377, 23.264], [7.635, 0.759, 23.61], [5.303, 4.139, 24.695], [6.78, 1.88, 17.225], [1.028, 5.886, 25.672], [4.243, 5.864, 23.276], [2.604, 0.303, 21.847], [0.855, 6.053, 21.835], [8.126, 5.543, 18.667], [-0.323, 0.873, 19.555], [9.308, 1.392, 17.914], [7.726, 7.673, 23.698], [8.713, 0.637, 25.45], [6.522, 2.764, 21.975], [2.141, 7.67, 22.017], [5.301, 0.639, 24.702], [7.499, 2.387, 25.796], [2.358, 7.637, 25.633], [6.191, 5.892, 24.077], [5.31, 3.676, 14.913], [-0.473, 7.769, 21.995], [1.028, 9.383, 25.675], [3.274, 7.623, 23.781], [6.191, 2.388, 24.077], [0.496, 2.508, 22.18], [7.497, 5.881, 25.792], [4.256, 9.445, 19.837], [2.062, 3.824, 17.944], [1.5, 0.904, 18.115], [8.919, 5.948, 20.476], [8.715, 4.137, 25.437], [2.672, 1.274, 15.498], [2.848, 0.466, 19.853], [2.354, 0.635, 25.623], [9.776, 2.379, 24.734], [2.191, 4.071, 21.982], [6.191, 9.389, 24.08], [7.739, 4.064, 23.691], [1.749, 5.864, 23.801], [7.496, 9.383, 25.803], [9.776, 5.885, 24.736], [9.775, 9.383, 24.745], [5.3, 7.639, 24.704], [-0.012, 4.132, 26.51], [3.283, 4.136, 23.801], [3.325, 0.602, 23.79], [8.683, 2.869, 16.834], [8.166, 4.235, 21.638], [5.597, 2.905, 20.19], [6.82, 9.311, 22.031], [8.713, 7.637, 25.446], [8.014, 7.631, 21.632], [2.356, 4.139, 25.622], [4.285, 9.352, 23.286], [8.177, 7.186, 17.234], [1.807, 9.406, 23.859], [6.887, 7.547, 19.753], [4.507, 7.004, 20.891], [2.586, 4.011, 19.955], [4.527, 7.155, 18.25], [-0.012, 0.637, 26.519], [7.642, 0.655, 21.421], [7.199, 4.121, 19.726], [7.192, 5.539, 14.143], [9.041, 2.258, 21.028], [1.027, 2.384, 25.67], [-0.013, 7.632, 26.517], [0.262, 3.185, 16.042], [0.884, 9.396, 21.987], [-0.413, 4.353, 22.289], [9.784, 7.759, 15.005], [1.754, 2.334, 23.806], [5.68, 0.483, 17.213], [9.455, 4.354, 18.007], [6.185, 5.028, 15.391], [6.226, 9.545, 17.947], [3.64, 8.618, 14.211], [2.576, 4.786, 15.494], [4.172, 0.89, 17.991], [10.079, 3.715, 14.586], [1.13, 2.217, 20.288], [8.679, 2.838, 14.83], [1.739, 0.239, 16.435], [5.135, 6.275, 15.778], [4.434, 4.518, 19.74], [9.124, 8.472, 16.518], [6.963, 5.917, 22.131], [5.344, 0.144, 15.613], [0.899, 6.164, 17.121], [8.106, 9.717, 16.099], [3.718, 2.183, 20.255], [1.08, 9.887, 20.038], [2.54, 9.278, 16.653], [7.16, 4.564, 16.906], [-0.338, 8.97, 17.736], [-0.072, 0.596, 22.401], [0.26, -0.044, 15.625], [6.4, 1.092, 19.955], [1.442, 5.65, 20.061], [8.877, 10.048, 20.373], [9.087, 2.178, 13.45], [5.098, 7.898, 19.622], [1.317, 4.625, 16.572]]}, "run_times": ["melt and quench of 2 cells with the learned potential PET-MAD, 64 runs (175 atoms): 2,237 to 7,540 s each on 4 vCPUs (AMD EPYC, Intel Xeon).", "r²SCAN relaxation, 126 runs (175 atoms): 213 to 1,659 s each on 16 vCPUs (AMD EPYC, Intel Xeon).", "HSE06 single point, 3 runs (175 atoms): 982 to 1,616 s each on 16 vCPUs (AMD EPYC, Intel Xeon)."]}